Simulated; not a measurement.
{"material": "amorphous Ga₈₇Sn₁₃ oxide", "nominal_atomic_percent": {"Ga": 33.92, "O": 61.01, "Sn": 5.07}, "how_its_cells_were_made": "The learned potential PET-MAD-S 1.6 cooled 6 melts of about 100 atoms (starting temperature 2800 to 3200 K) at 63 to 71 K/ps, with its pressure corrected to DFT's, to 45% of their starting temperature, and then to 300 K in a few ps. VASP, in r²SCAN+rVV10 without spin, then relaxed each glass's atoms and volume at 0 K. Springs kept the hot anions from pairing. So fast a quench leaves more disorder than a real glass has, and the composition may really crystallise or unmix.", "cell": "Number 6 of 6. One cell's values scatter about the glass's.", "atoms_in_the_cell": {"Ga": 34, "O": 61, "Sn": 5}, "structure": {"method": "A learned potential's quench, last relaxed in r²SCAN+rVV10 by our DFT code.", "cubic_cell_side_angstrom": 10.552, "positions_angstrom": {"Ga": [[5.41, 4.89, 6.02], [4.94, 9.49, 2.64], [2.08, 1.47, 6.86], [6.0, 7.74, 6.26], [1.34, 2.16, 0.29], [10.31, 6.48, 2.7], [6.11, 3.24, 3.15], [10.2, 10.12, 3.16], [4.59, 2.98, 8.41], [2.03, 6.43, 0.92], [5.86, 8.52, 10.48], [9.34, 4.11, 9.05], [7.58, 4.97, 1.51], [2.74, 5.86, 5.75], [2.66, 1.22, 3.55], [4.78, 6.48, 2.82], [8.93, 7.27, 7.42], [3.42, 7.16, 8.55], [7.06, 10.11, 7.8], [6.13, 5.73, 9.11], [7.46, 8.3, 2.87], [8.84, 6.98, 10.48], [0.48, 8.44, 5.51], [1.72, 9.43, 10.5], [1.79, 4.01, 3.14], [6.08, 0.34, 4.82], [3.9, 10.51, 9.06], [2.13, 8.69, 3.17], [5.82, 1.24, 0.5], [10.27, 1.3, 5.27], [4.24, 4.04, 0.78], [3.62, 9.36, 6.09], [7.98, 5.84, 4.4], [10.23, 10.09, 8.14]], "O": [[0.71, 3.06, 1.93], [5.39, 2.74, 1.47], [5.43, 3.22, 6.82], [6.64, 9.9, 3.36], [5.1, 4.29, 9.6], [7.48, 8.39, 7.23], [2.14, 9.19, 5.09], [3.19, 5.42, 7.53], [6.14, 6.05, 7.26], [7.89, 3.53, 2.68], [9.44, 2.92, 5.73], [9.75, 5.08, 3.85], [1.61, 1.58, 5.07], [7.22, 0.79, 6.42], [1.76, 4.29, 5.02], [0.2, 4.65, 7.64], [2.72, 3.48, 10.49], [4.95, 1.51, 9.43], [10.54, 9.34, 9.86], [3.4, 0.26, 7.24], [3.79, 5.72, 1.4], [4.0, 7.68, 6.77], [5.97, 5.05, 2.62], [8.97, 9.29, 2.05], [8.81, 3.99, 0.37], [10.33, 8.48, 7.25], [10.36, 6.68, 0.86], [0.33, 8.08, 3.54], [8.99, 6.23, 5.94], [2.34, 0.62, 10.27], [2.08, 6.22, 9.65], [8.56, 0.11, 8.75], [0.39, 3.19, 9.57], [3.88, 8.06, 3.36], [9.97, 9.99, 5.03], [6.28, 2.12, 4.53], [3.2, 2.87, 2.94], [7.16, 6.03, 0.07], [4.99, 7.13, 9.58], [5.9, 7.87, 1.82], [7.61, 1.14, 0.83], [5.02, 10.11, 0.85], [2.15, 8.26, 1.28], [1.12, 6.67, 5.77], [6.99, 4.45, 5.12], [1.53, 5.76, 2.59], [5.45, 9.52, 5.88], [8.29, 6.58, 2.59], [0.37, 0.92, 7.22], [2.88, 8.89, 9.13], [4.21, 0.25, 3.81], [7.78, 8.54, 10.36], [2.8, 2.82, 7.85], [4.29, 5.64, 4.76], [9.04, 6.17, 8.86], [9.61, 1.34, 3.42], [5.65, 9.67, 8.9], [10.25, 1.08, 0.67], [6.74, 7.29, 4.53], [1.53, 10.45, 2.73], [7.87, 3.57, 8.12]], "Sn": [[10.49, 4.85, 5.7], [8.86, 10.23, 0.21], [9.3, 2.49, 1.76], [1.85, 4.38, 8.78], [7.47, 2.81, 6.32]]}}, "density": {"method": "The volume that VASP's r²SCAN+rVV10 gave after the learned potential's quench.", "known_error": "It was 4% from the measured density (root mean square) in 45 oxide glasses and dense films.", "g_per_cm3": 5.57}, "thermal_conductivity": {"method": "Calculated by the harmonic theory of Allen and Feldman, in r²SCAN+rVV10 without spin, by our plane-wave PAW DFT code. That relaxed the cell's atoms again at its volume, to 0.003 eV/Å, and found its force constants by perturbation theory, at 500 eV and Γ. They were interpolated to 4×4×4 wavevectors, with the long-ranged forces of the Born charges. A mode's diffusivity sums its couplings to the others by the heat flux, and we gave that sum's delta function a Gaussian's standard deviation of 1.1 meV, which is four spacings of the lower half of the modes. The modes have Bose–Einstein statistics, and the structure is frozen at every temperature. Anharmonicity, the long free paths of sound waves, any electrons' heat and a film's interfaces are left out.", "known_error": "It usually reads low, and it failed its check on films. For about 55 bulk oxide glasses at room temperature, it gave a median 0.8 of the measured value, and 0.65 to 1.1 for eight in ten. About a quarter of those were measured as diffusivities, which we multiplied by our own heat capacities. For 19 oxide and nitride films the median was 0.8 too, but that range was 0.5 to 1.6, and it predicted the changes between one laboratory's films no better than assuming none. In–Zn and In–Ga–Zn oxides read 0.45 to 0.75, and no oxide of Hf or Zr could be checked. Other temperatures are nearly unchecked, and the cold values can be much lower still, as Si₃N₄'s was at 100 K.", "at_300_k_w_per_m_k": 0.925, "along_x_y_and_z_at_300_k_w_per_m_k": [0.887, 0.965, 0.923], "by_temperature_w_per_m_k": {"100 K": 0.495, "150 K": 0.669, "200 K": 0.786, "250 K": 0.867, "300 K": 0.925, "400 K": 0.997, "500 K": 1.04, "600 K": 1.06}}, "dielectric_response": {"method": "Perturbation theory in r²SCAN+rVV10 by our DFT code, on a shifted 2×2×2 mesh, with the ions' part from the harmonic modes at Γ. One soft mode can dominate that part in a cell.", "known_error": "These weren't themselves checked against measurements. In 356 oxide cells both constants were a median 2% above those of a method in VASP, whose static constant erred by about 25% against measured oxides. That one was 1.6 to 1.8 times too high for five of nine films with much La or Zr, and only 0.4 to 0.6 of the four highest measured constants, those of Nb₂O₅, SrTa₂O₆, LaLuO₃ and a bismuth borate.", "electronic_dielectric_constant": 3.74, "static_dielectric_constant": 12.0, "mean_born_charges_e": {"Ga": 3.01, "O": -2.01, "Sn": 4.02}}, "run_times": ["r²SCAN+rVV10 relaxation, perturbation theory with a field and Allen–Feldman sums in our DFT code (100 atoms): 569 s on 16 vCPUs (AMD EPYC)."]}